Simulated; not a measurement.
{"formula": "VNiRhGa", "space_group": "I-4m2", "property": "magnetic ground state among collinear orders", "method": {"name": "r²SCAN", "program": "dft", "known_error": "On metals of V to Ni other than oxides and halides in our tests, it told rightly whether a magnet has a net moment or is an antiferromagnet in 82 of 96, made strong magnets' net moments 14% too large on average, and gave moments to 13 of 22 that have no magnetic order. Its competing phases and elements may have used any of our builds. Put on one zero, their energies agreed within 0.13 meV per atom in nine of ten, but about one magnetic run in fifty ended in another state."}, "notes": ["The moments are spins alone, and a site's is that within a sphere whose radius is about 0.4 of its atom's shortest bond.", "The polarisation is averaged over about 0.1 eV.", "Moments that are too large can reverse the polarisation's sign, as they do in iron.", "In our tests r²SCAN made most magnetic metals' net moments too large, a few by over half. A weak moment can be several times too large, and even a large one may not be real."], "caution": "Some of these results are doubtful; see the notes after them.", "structure": {"cell": {"a": 3.81, "c": 7.029}, "sites": [["V", "2a", 0, 0, 0], ["Ni", "2c", 0, 0.5, 0.25], ["Rh", "2d", 0, 0.5, 0.75], ["Ga", "2b", 0, 0, 0.5]], "relaxed_in": "r²SCAN", "starting_structure": "a calculated one from the Alexandria database"}, "values": {"magnetic_order": "ferromagnetic", "kind_of_order_is_decided_in_this_method": true, "net_moment_μB_per_formula_unit": 1.02, "magnetisation_T": 0.23, "site_moments_μB": {"V": 0.68, "Ni": 0.3}, "spin_polarisation_at_fermi_level_percent": 61, "list_of_orders": [{"order": "parallel spins", "energy_meV_per_magnetic_atom": 0}, {"order": "spins opposed in half of the V–V pairs at 3.81 Å, half at 4.43 Å and all at 5.39 Å (0.9 μB on V and 0.1 μB on Ni)", "energy_meV_per_magnetic_atom": 15.7}, {"order": "spins opposed in half of the V–V pairs at 3.81 Å, half at 4.43 Å and half at 5.39 Å (0.9 μB on V and 0.1 μB on Ni)", "energy_meV_per_magnetic_atom": 18.4}, {"order": "spins opposed in all of the V–V pairs at 3.81 Å, half at 4.43 Å and none at 5.39 Å (1.0 μB on V and no moment on Ni)", "energy_meV_per_magnetic_atom": 29}]}, "ground_state": {"method": "r²SCAN", "program": "dft", "energy_above_hull_meV_per_atom": 4}, "notes_on_the_results": {"notes": ["By their coarse meshes of k-points, the list's energies can be several meV off.", "This is the lowest state found from 11 collinear starts. The list's distances and energies, per V, are from rougher runs with fewer k-points, on the structure relaxed from parallel spins. With the two compared states relaxed and with the full k-points, the best other state lies 13.9 meV per V higher. The list leaves out further states, from +43 up."]}}